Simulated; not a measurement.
{"material": "amorphous Ge₃₀Ga₁₅Se₅₅", "nominal_atomic_percent": {"Ga": 15.0, "Ge": 30.0, "Se": 55.0}, "how_its_cells_were_made": "A learned potential (a NEP) cooled 6 melts of about 100 atoms (starting temperature 1200 K) at 0.7 K/ps, under 0.3 GPa, and another, PET-MAD, annealed them. VASP, in r²SCAN+rVV10 without spin, then relaxed each glass's atoms and volume at 0 K. The melts were cooled under a load, which was chosen to bring six trial glasses near their measured densities. So fast a quench leaves more disorder than a real glass has, and the composition may really crystallise or unmix.", "cell": "Number 3 of 6. One cell's values scatter about the glass's.", "atoms_in_the_cell": {"Ga": 14, "Ge": 29, "Se": 53}, "structure": {"method": "A learned potential's quench, last relaxed in r²SCAN+rVV10 by our DFT code.", "cubic_cell_side_angstrom": 13.698, "positions_angstrom": {"Ga": [[8.72, 1.85, 7.55], [2.15, 8.27, 7.25], [12.69, 7.34, 11.78], [5.59, 12.14, 11.87], [3.48, 9.49, 13.31], [5.48, 3.53, 0.35], [8.67, 8.35, 6.14], [1.94, 6.12, 9.83], [11.88, 3.06, 6.21], [8.51, 11.84, 6.76], [10.83, 4.23, 9.3], [3.5, 13.68, 8.92], [9.68, 8.6, 0.09], [9.46, 7.39, 10.15]], "Ge": [[2.78, 12.67, 5.2], [6.91, 7.14, 1.51], [5.78, 0.31, 6.46], [9.7, 5.45, 7.53], [1.56, 3.91, 12.93], [7.23, 5.33, 7.02], [1.1, 10.88, 1.88], [12.15, 13.29, 7.44], [12.42, 0.28, 13.54], [10.5, 11.34, 4.1], [3.45, 6.1, 1.83], [2.95, 6.51, 4.3], [7.64, 0.87, 0.58], [7.57, 9.21, 2.97], [0.34, 10.48, 11.39], [6.18, 10.5, 4.82], [1.4, 4.07, 7.25], [8.75, 4.26, 3.88], [13.7, 12.76, 10.43], [4.87, 5.34, 7.96], [6.74, 1.53, 10.95], [0.46, 11.76, 5.8], [4.78, 3.47, 9.7], [5.3, 0.65, 3.59], [2.82, 12.9, 1.38], [13.13, 10.56, 0.02], [0.2, 4.43, 3.25], [6.85, 8.69, 11.4], [11.26, 2.5, 1.65]], "Se": [[13.68, 2.57, 4.72], [12.1, 8.32, 0.34], [5.81, 5.05, 2.29], [4.24, 11.95, 3.34], [9.42, 2.0, 3.01], [10.34, 7.75, 7.85], [8.44, 10.39, 1.1], [2.61, 9.91, 11.1], [13.59, 10.29, 3.86], [5.79, 10.4, 10.22], [7.77, 13.15, 12.09], [7.55, 3.07, 12.92], [1.05, 10.32, 7.71], [10.81, 11.18, 6.69], [3.9, 7.38, 8.96], [11.22, 11.96, 13.4], [8.93, 2.8, 9.7], [3.03, 1.24, 4.45], [3.92, 4.52, 12.57], [10.77, 5.06, 5.4], [7.96, 12.3, 4.45], [10.87, 5.73, 11.26], [0.51, 6.5, 4.29], [4.72, 11.44, 0.31], [2.12, 8.73, 1.38], [12.6, 9.03, 10.16], [7.14, 6.78, 5.17], [11.96, 4.76, 1.9], [2.27, 3.72, 9.72], [1.16, 0.16, 8.67], [3.71, 4.75, 5.87], [0.55, 6.46, 7.86], [4.17, 0.26, 11.19], [8.84, 6.38, 0.41], [10.87, 2.01, 13.03], [0.77, 0.3, 12.38], [7.37, 3.15, 5.85], [4.31, 1.92, 7.72], [3.36, 8.62, 5.24], [11.43, 13.07, 9.85], [5.05, 1.25, 1.0], [9.2, 9.42, 11.48], [1.21, 6.48, 12.13], [12.71, 3.07, 8.48], [10.46, 1.1, 6.12], [9.81, 8.83, 4.05], [7.19, 9.86, 7.19], [4.29, 12.08, 7.19], [7.19, 6.68, 10.19], [5.42, 7.82, 13.2], [12.99, 0.9, 2.06], [2.12, 3.91, 1.88], [7.54, 13.52, 8.24]]}}, "density": {"method": "The volume that VASP's r²SCAN+rVV10 gave after the learned potential's quench.", "known_error": "It was about 4% under the measured density in 32 chalcogenide glasses and films.", "g_per_cm3": 4.7}, "thermal_conductivity": {"method": "Calculated by the harmonic theory of Allen and Feldman, in r²SCAN+rVV10 without spin, by our plane-wave PAW DFT code. That relaxed the cell's atoms again at its volume, to 0.003 eV/Å, and found its force constants by perturbation theory, at 420 eV and Γ. They were interpolated to 4×4×4 wavevectors, with the long-ranged forces of the Born charges. A mode's diffusivity sums its couplings to the others by the heat flux, and we gave that sum's delta function a Gaussian's standard deviation of 0.47 meV, which is four spacings of the lower half of the modes. The modes have Bose–Einstein statistics, and the structure is frozen at every temperature. Anharmonicity, the long free paths of sound waves, any electrons' heat and a film's interfaces are left out.", "known_error": "It usually reads low, and it failed its check on changes. For about 35 chalcogenide glasses and films at room temperature, it gave a median of about 0.75 of the measured value, and 0.6 to 1.15 for eight in ten. Most bulk selenides read about 0.7, as did Ge₂Sb₂Te₅, the best-measured film, while one laboratory's films and two Te-rich glasses mostly read high. It followed the changes among bulk Ge–Ga–Se glasses, but among like tellurides it did worse than assuming none. Other temperatures are unchecked, and many such glasses soften or crystallise below 600 K.", "at_300_k_w_per_m_k": 0.211, "along_x_y_and_z_at_300_k_w_per_m_k": [0.198, 0.205, 0.232], "by_temperature_w_per_m_k": {"100 K": 0.182, "150 K": 0.198, "200 K": 0.206, "250 K": 0.209, "300 K": 0.211, "400 K": 0.214, "500 K": 0.215, "600 K": 0.215}}, "dielectric_response": {"method": "Perturbation theory in r²SCAN+rVV10 by our DFT code, on one shifted k-point, with the ions' part from the harmonic modes at Γ. One soft mode can dominate that part in a cell.", "known_error": "These weren't checked against measurements, and defect levels in a quenched cell's gap can inflate them. In 99 chalcogenide cells the electronic constant was a median 6% above that of a method in VASP, and the static one 9%. In this cell, the program warned that the k-points may be too few for this response.", "electronic_dielectric_constant": 8.8, "static_dielectric_constant": 16.5, "mean_born_charges_e": {"Ga": 2.51, "Ge": 2.16, "Se": -1.84}}, "run_times": ["r²SCAN+rVV10 relaxation, perturbation theory with a field and Allen–Feldman sums in our DFT code (96 atoms): 2,586 s on 16 vCPUs (AMD EPYC)."]}